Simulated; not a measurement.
{"formula": "LaMgAg", "space_group": "P-62m", "property": "plasma frequency and Fermi velocity", "method": {"name": "r²SCAN", "program": "The DFT code and BoltzTraP2 26.3.1", "known_error": "In our tests on 28 metals, its plasma frequencies missed the measured ones by 13% in the median and were mostly too high, most of all in the magnets Fe and FeSn, at 1.7 and 2.6 times the measured."}, "notes": ["BoltzTraP2 interpolated the bands from 209 irreducible k-points. The sums over the Fermi surface are at 300 K, without spin–orbit coupling. The plasma frequency is Drude's, unscreened. All electrons are taken to have one mean free path λ, which isn't calculated. Correlations that make electrons heavier are left out."], "values": {"plasma_frequency_eV": 3.11, "rms_fermi_velocity_1e5_m_per_s": 3.01, "resistivity_times_mean_free_path_1e-16_ohm_m2": 16.9, "lowest_plasma_frequency_eV": 2.66, "highest_plasma_frequency_eV": 3.86, "resistivity_times_mean_free_path_along_best_axis_1e-16_ohm_m2": 11.7, "resistivity_times_mean_free_path_along_worst_axis_1e-16_ohm_m2": 21.8}, "structure": {"cell": {"a": 7.976, "c": 4.301}, "sites": [["La", "3f", 0.4176, 0, 0], ["Mg", "3g", 0.7644, 0, 0.5], ["Ag", "1a", 0, 0, 0], ["Ag", "2d", "1/3", "2/3", 0.5]], "relaxed_in": "r²SCAN", "starting_structure": "a calculated one from the Materials Project"}, "ground_state": {"method": "r²SCAN", "program": "dft", "energy_above_hull_meV_per_atom": 0, "magnetic_order": "none"}, "notes_on_the_results": {"notes": ["The plasma frequency is 2.66 eV in the ab plane and 3.86 along c, with a root mean square of 3.11.", "The resistivity times λ is 21.8 × 10⁻¹⁶ Ω m² in the ab plane and 11.7 along c, with a harmonic mean of 16.9."]}, "run_times": {"this_property": ["r²SCAN single point with band energies (9 atoms, 225 k-points, bands at 42 k-points): 21 s on 4 vCPUs (AMD EPYC).", "r²SCAN single point with band energies, 4 runs (9 atoms, 225 k-points): from 12 s (bands at 96 k-points) to 56 s (bands at 320 k-points) on 16 vCPUs, summing to 2.4 min.", "BoltzTraP2, band interpolation and Boltzmann transport, 3 runs (9 atoms, 6 bands): from 3 s (42 irreducible k-points) to 3 s (209 irreducible k-points) on 4 vCPUs (Intel Xeon), summing to 9 s.", "Together these used 40 vCPU-minutes."]}}